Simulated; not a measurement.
{"step": "Si3H8* → SiH3SiHSiH3* + H*", "covered_by": "PF3*, 2 in the cell, or 1.8 a nm²", "face": "CoSi₂(111)", "about": "Part of a network of reactions for the thermal atomic layer deposition of CoSi2 on itself. The slab was cut from the crystal at rev-vdW-DF2's lattice (a = 5.349 Å), and is 10.7 Å thick, with its lowest 50% of atoms held and Si outermost. In rev-vdW-DF2 it had the lowest surface energy of 18 endings of 9 low-index faces that aren't polar, each in its smallest cell, at chemical potentials midway between those of the film's equilibria with its two neighbouring solids. In rev-vdW-DF2's tests of this slab with Cl, CO and an adatom, a finer k-mesh than the energies' moved an energy of adsorption by up to 0.02 eV (1.6%), a wider cell (where the site was the same) by 0.01 eV (1.2%), and more held layers by 0.09 eV (7.5%), where the percentages are of those energies' mean size.", "method": "Plane-wave PAW DFT in our DFT code. rev-vdW-DF2 made the structures and vibrations, from starts that learned potentials proposed, and r²SCAN+rVV10, optB88-vdW and RPBE are single points on those structures. optB88-vdW is close kin to rev-vdW-DF2, so their agreement shows little. RPBE has no dispersion, so it binds large fragments too weakly, to the slab and to each other. A star marks what is adsorbed. Energies are electronic, with no zero-point energy unless they say so. PET-MAD ran with D3 dispersion. The slab is Co36Si72, with its lowest 54 atoms held, in a cell of 1.12 nm² by 30 Å, with a dipole correction. Its k-mesh is 2×2 shifted for structures and 3×3 shifted for energies, which are extrapolated from a Gaussian smearing of 0.2 eV. Each energy had a search for lower electronic states. rev-vdW-DF2's also tested for a magnet, and the other methods have spin only where it found one. In a bond or a structure the slab's atoms are marked (s) and the layer's (l), and z is from the slab's highest atom under the layer alone. Atoms count as bonded within 1.22 times the sum of their covalent radii plus 0.1 Å, and hollows of different stacking aren't told apart. Wavenumbers are with the slab held still, so by the reduced mass the stretch of a bond to one of its atoms is too low, by up to about half where that atom is much the lighter. The layer is held still too, so the stretch of a heavy atom's bond to one of its light atoms can be several times too low. The layer's copies are spectators, and whatever the equation names is added to them. Every structure has that same count, which stay whole on the slab but are arranged anew, and its energy is taken against the layer alone, as its own search arranged it, which needn't be the lowest way. What is added can squeeze the spectators into the rest of a small cell, which can cost more than on a wide face at this coverage. Only a metal atom that is added, bare or in a complex, may bond to spectators, and not if one of its ligands is their like. Any other bond to one counts as another species, and so as another step. Whether such a layer would form, or last at a process's temperature, isn't tested here. Each reactant and product is at its lowest found, in a cell of its own with the whole layer. But Si3H8* was sought by landing the free molecule, so a lower form may lie behind a barrier. A path may pass through such a form, and the values still count from the given one.", "the_layer_alone_in_rev-vdW-DF2": {"copies_by_their_bonds": {"P to 1 Co": 2}}, "search": "The learned potential PET-MAD began 18 scans and 40 guesses with the bonds half made, tried tops in 160 further arrangements of the spectators, and refined the lowest. DFT tried 3 of its lowest paths, and a lower one may exist. Moves between sites, of the spectators too, are taken to be faster than the step.", "known_errors": ["Against 15 barriers of small molecules on Ru, Rh, Ir and NiAl, derived from measurements (three are those of functionals that match molecular beams, one of them RPBE), the mean absolute error was 0.41 eV (46% of the mean size) in rev-vdW-DF2, 0.50 (55%) in r²SCAN+rVV10, 0.35 (39%) in optB88-vdW and 0.16 (18%) in RPBE. On average rev-vdW-DF2 put the 7 from the gas 0.56 eV (77%) too low, the 5 splittings on the surface 0.29 eV (31%) too low and the 3 recombinations 0.28 eV (22%) too high. In rev-vdW-DF2, 29 differences between them of over 0.2 eV (0.87 on average) were 58% off, and 86% had the right sign. So rev-vdW-DF2 missed our pass mark (0.2 eV and 25%, with differences under 50% off and 85% right in sign). RPBE met it. Trends between faces are barely tested. No measured case had a halogen, a precursor or a large ligand, or was on Mo or a silicide.", "That check is of clean faces. Among spectators only two values were checked, water's binding among O on Ru and CO's barrier to burning among O on Rh (with 0.44 of a layer, against the measured 0.5), and the mean absolute error was 0.18 eV (20% of the mean size) in rev-vdW-DF2, 0.33 (37%) in r²SCAN+rVV10, 0.18 (21%) in optB88-vdW and 0.27 (30%) in RPBE. These are too few for a pass.", "A lower arrangement may exist. A fragment that is no step's reactant has seldom had such a start.", "Of 161 random states and tops on covered faces, a search twice as long from another seed found one lower by over 0.1 eV for 29 (18%), by 1.12 eV at most, and only a higher one for 25. It found one for 1 of the 2 that had none.", "In 14 random cases with no spin in the narrower cells, VASP's r²SCAN+rVV10 gave the saddles' heights over their two ends within 0.008 eV of this program's on average (1.0% of their mean size), and 0.04 eV at worst."], "outcome": "The top is a saddle that was converged on DFT's forces, with a negative curvature along its mode. DFT relaxations from its two sides gave the structures before and after it. Those could stop at 0.05 eV/Å, so either may be a shelf and no true minimum. The Si–H distance is already 2.05 Å in the minimum before this saddle, which is past what counts as a bond. ", "reaction_energy_eV": {"covered": {"rev-vdW-DF2": -0.92, "r²SCAN+rVV10": -1.29, "optB88-vdW": -0.69, "RPBE": -0.66, "range": "0.63 eV, 71% of their mean size (0.60 eV without RPBE)", "signs": "agree"}, "clean": {"rev-vdW-DF2": -1.51, "r²SCAN+rVV10": -2.09, "optB88-vdW": -1.13, "RPBE": -1.25}}, "in_rev-vdW-DF2": {"apart": {"Si3H8*": "it lies clear of the slab", "H*": "H to 1 Co and 1 Si", "SiH3SiHSiH3*": "Si to 1 Co and 2 Si"}, "along_the_path": {"before": {"eV_against_the_top_on_the_structures_mesh": -0.08, "parting_Si5–H6_Å": 2.05, "bonded": "Si to 1 Co and 1 Si; H to 1 Co and 1 Si"}, "top": {"eV_against_the_top_on_the_structures_mesh": 0.0, "parting_Si5–H6_Å": 2.14, "bonded": "Si to 1 Co and 1 Si; H to 1 Co"}, "after": {"eV_against_the_top_on_the_structures_mesh": -0.18, "parting_Si5–H6_Å": 2.1, "bonded": "Si to 1 Co and 2 Si; H to 1 Co and 1 Si"}}, "at_the_top": {"bonds_to_the_slab_Å": {"Si5–Co(s)": [2.43], "Si5–Si(s)": [2.58], "H6–Co(s)": [1.49]}, "own_bonds_Å": {"Si1–H2": 1.49, "Si1–H3": 1.5, "Si1–H4": 1.5, "Si1–Si5": 2.38, "Si5–H7": 1.5, "Si5–Si8": 2.38, "Si8–H9": 1.5, "Si8–H10": 1.5, "Si8–H11": 1.49}, "bader_charge_e": 0.01, "bader_charges_e": {"Si1": 1.96, "Si5": 0.69, "Si8": 1.97}, "work_function_eV": {"the_layer_alone": 5.28, "with_it": 4.98}, "wavenumbers_cm-1": "355i 49 67 75 99 115 128 144 188 211 382 390 416 467 478 519 527 647 678 810 833 883 899 901 907 1926 2069 2117 2123 2134 2144 2159 2212", "to_the_nearest_spectators_Å": ["H11–F(l) 2.45", "Si8–F(l) 3.67"], "structure_Å": "Si1 0.00 0.00 3.38; H2 -0.49 0.31 4.75; H3 0.94 -1.16 3.42; H4 0.72 1.19 2.82; Si5 -1.86 -0.60 2.01; H6 -0.30 0.17 0.76; H7 -2.95 0.38 2.37; Si8 -2.19 -2.68 3.10; H9 -1.09 -3.57 2.62; H10 -1.97 -2.40 4.55; H11 -3.50 -3.36 2.92; Co(s) -1.19 -0.36 -0.32; Si(s) -3.16 -1.52 -0.01; F(l) -5.89 -2.88 2.62; F(l) -2.43 -6.31 2.59"}}, "notes": ["On the clean face's lowest proposed path DFT found no saddle, as it only falls towards the products, so there is no top to compare.", "Where a top lies below the reactants or the products, the barrier is only the rise to the higher of those.", "In RPBE the reactant lies above the free molecule at this structure, so barriers and rates from that state mean little there."], "doubts": ["The barrier to getting through the layer from the gas has no estimate here, and may be what limits this step.", "Some of these results are doubtful; see the notes after them."], "notes_on_the_results": {"doubts": ["In rev-vdW-DF2 1 of 3 starts of SiH3SiHSiH3* didn't stay as they were. The lowest of those became SiH3SiHSiH2* + H*, 0.13 eV below the given state, which may be short-lived.", "SiH3SiHSiH3* on the clean face is 0.40 eV higher in rev-vdW-DF2 in the lowest pose found with no bond past the usual limit.", "In rev-vdW-DF2 1 of 6 starts of SiH3SiHSiH3* on the clean face didn't stay as they were. The lowest of those became SiH3SiHSiH2* + H*, 0.01 eV below the given state, which may be short-lived."]}, "run_times": ["a search for a fragment's layers with the learned potential PET-MAD (144 atoms): 6,274 s on 16 vCPUs (AMD EPYC).", "anneals by molecular dynamics, and relaxations with a learned potential, and not DFT (116 atoms): 152 s on one shared H100.", "relaxations with a learned potential, and not DFT (116 atoms): 1 s on one shared H100.", "rev-vdW-DF2 relaxation of a slab in our DFT code, 3 runs (116 atoms): 50 to 92 s each on 16 vCPUs (AMD EPYC).", "rev-vdW-DF2 single point on a slab in our DFT code, with a search for lower electronic states, 4 runs (116 to 127 atoms): 32 to 415 s each on 16 vCPUs (AMD EPYC).", "a search for a fragment's poses with the learned potential PET-MAD (119 atoms): 894 s on 16 vCPUs (AMD EPYC).", "a search for a step's saddles with the learned potential PET-MAD, 2 runs (119 to 127 atoms): 2,794 to 3,049 s each on 16 vCPUs (AMD EPYC, Intel Xeon).", "a search for a fragment's poses among spectators with the learned potential PET-MAD (127 atoms): 823 s on 16 vCPUs (Intel Xeon).", "rev-vdW-DF2 search for a saddle and its ends in our DFT code, with the learned potential PET-MAD choosing the steps, 3 runs (127 atoms): 179 to 1,917 s each on 16 vCPUs (AMD EPYC, Intel Xeon).", "r²SCAN+rVV10 single point on a slab in our DFT code, with a search for lower electronic states, 2 runs (116 to 127 atoms): 178 to 388 s each on 16 vCPUs (AMD EPYC).", "optB88-vdW single point on a slab in our DFT code, with a search for lower electronic states, 2 runs (116 to 127 atoms): 61 to 84 s each on 16 vCPUs (AMD EPYC, Intel Xeon).", "RPBE single point on a slab in our DFT code, with a search for lower electronic states, 2 runs (116 to 127 atoms): 74 to 236 s each on 16 vCPUs (AMD EPYC, Intel Xeon).", "rev-vdW-DF2 force constants of an adsorbate by finite differences in our DFT code, 2 runs (127 atoms): 406 to 1,205 s each on 16 vCPUs (AMD EPYC, Intel Xeon)."]}